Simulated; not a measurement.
{"material": "amorphous Zr₀.₇Ti₀.₃O₁.₇₁N₀.₁₉ on 4H-SiC", "family": "amorphous insulators on GaN and silicon carbide", "design": {"channel": "4H-SiC", "host": "Zr", "guest": "Ti", "share": 0.3, "nitrogen": 0.1}, "what": "one periodic stack of amorphous Zr₀.₇Ti₀.₃O₁.₇₁N₀.₁₉ and 4H-SiC(0001), with two interfaces", "formula": "Ti10Zr23C120H24N8O66Si120", "method": "Quenched from the melt with the learned potential PET-MAD, and partly relaxed in r²SCAN with the channel's inner planes held. The barriers use this stack's line-up, HSE06 edges for the channel, and dielectric-dependent PBE0 edges for the vibrating glass. The channel is two mirrored halves, whose backs are capped with hydrogen and face each other across a gap.", "check_against_measurements": {"summary": "Barriers for holes were compared with 18 photoemission values from three groups, mostly of simple oxides on GaN. A change of insulator within one group's values was 0.63 eV off, against 1.03 eV for predicting no change, but among the metal oxides alone it was hardly better than predicting no change. Barriers for electrons failed the same check (1.6 eV off, no better than no change), and oxynitrides, the interface's own dipole and the other properties are unchecked.", "properties": {"barrier for holes": {"bar": "missed, with an error in a change of 0.63 eV, where 0.5 was allowed and predicting no change gives 1.03", "least_change_taken_as_resolved": "0.65 eV"}}, "failed": {"barrier for electrons": "an error in a change of 1.63 eV, against a bar of 0.50 and 1.60 for predicting no change"}}, "known_limit": "Against 12 measured cases on GaN and SiC, ten of this method's conduction edges were within about 0.8 eV, as often high as low. MgO's was about 3 eV too low, and that of an oxide of Al and Ti 1.5 eV too high. So a change in the barrier for electrons between insulators was no better than predicting none.", "caveats": ["By our own rule, a cell is partly crystallised if its cations' strongest Bragg peak is over half a perfect crystal's. Glassy ones have 0.15 to 0.4 of it, and some lie between.", "The hybrid's gaps of these glasses can miss those of real films by about 2 eV either way. Silica's is 9.9 eV against a measured 8.9 (Afanas'ev and Stesmans, 2000), and MgO's barriers on GaN are 2.3 eV for holes and 0.1 for electrons, against a measured 1.2 and 2.8 (Supardan and colleagues, 2019)."], "quench_ps": 13.8, "partly_crystallised": false, "strongest_bragg_peak_of_the_cations": 0.323, "barriers_ev": {"electrons": 0.012, "holes": 1.299}, "r2scan_gap_at_one_k_point_ev": 1.83, "largest_force_left_ev_angstrom": 0.114, "structure_from_learned_potential": {"lattice_angstrom": [[9.228, 5.328, 0.0], [-9.228, 5.328, 0.0], [0.0, 0.0, 43.557]], "sites_fractional": [["Si", 0.9999, 0.5039, 0.6299], ["Si", 0.1674, 0.8365, 0.6286], ["Si", 0.0027, 0.0054, 0.6294], ["Si", 0.1676, 0.337, 0.6281], ["Si", 0.3342, 0.6714, 0.6315], ["Si", 0.3339, 0.1693, 0.6291], ["Si", 0.4998, 0.5053, 0.6292], ["Si", 0.6682, 0.8427, 0.6299], ["Si", 0.5019, 0.0056, 0.6283], ["Si", 0.6676, 0.3423, 0.6295], ["Si", 0.8328, 0.6766, 0.6301], ["Si", 0.8369, 0.1768, 0.6301], ["C", 0.1674, 0.6687, 0.6157], ["C", 0.3347, 0.0032, 0.6143], ["C", 0.1679, 0.1697, 0.6144], ["C", 0.3341, 0.5055, 0.6153], ["C", 0.4999, 0.8367, 0.6153], ["C", 0.5003, 0.3377, 0.6151], ["C", 0.6666, 0.674, 0.6152], ["C", 0.8363, 0.0078, 0.6155], ["C", 0.669, 0.1748, 0.6151], ["C", 0.8346, 0.5085, 0.6157], ["C", 0.0, 0.8379, 0.6149], ["C", 0.0011, 0.3391, 0.6145], ["Si", 0.1669, 0.6665, 0.5719], ["Si", 0.3336, 0.0005, 0.5713], ["Si", 0.1665, 0.1667, 0.5713], ["Si", 0.3336, 0.5014, 0.5717], ["Si", 0.4996, 0.8333, 0.5717], ["Si", 0.5, 0.3338, 0.5716], ["Si", 0.6668, 0.6682, 0.5717], ["Si", 0.8339, 0.0014, 0.5718], ["Si", 0.6672, 0.1683, 0.5716], ["Si", 0.8336, 0.5017, 0.5718], ["Si", 0.9996, 0.8339, 0.5715], ["Si", 0.9998, 0.3341, 0.5714], ["C", 0.1667, 0.5, 0.557], ["C", 0.3333, 0.8333, 0.557], ["C", 0.1667, 1.0, 0.557], ["C", 0.3333, 0.3333, 0.557], ["C", 0.5, 0.6667, 0.557], ["C", 0.5, 0.1667, 0.557], ["C", 0.6667, 0.5, 0.557], ["C", 0.8333, 0.8333, 0.557], ["C", 0.6667, 1.0, 0.557], ["C", 0.8333, 0.3333, 0.557], ["C", 0.0, 0.6667, 0.557], ["C", 0.0, 0.1667, 0.557], ["Si", 0.1667, 0.5, 0.5135], ["Si", 0.3333, 0.8333, 0.5135], ["Si", 0.1667, 1.0, 0.5135], ["Si", 0.3333, 0.3333, 0.5135], ["Si", 0.5, 0.6667, 0.5135], ["Si", 0.5, 0.1667, 0.5135], ["Si", 0.6667, 0.5, 0.5135], ["Si", 0.8333, 0.8333, 0.5135], ["Si", 0.6667, 1.0, 0.5135], ["Si", 0.8333, 0.3333, 0.5135], ["Si", 0.0, 0.6667, 0.5135], ["Si", 0.0, 0.1667, 0.5135], ["C", 0.1667, 0.6667, 0.4991], ["C", 0.3333, 0.0, 0.4991], ["C", 0.1667, 0.1667, 0.4991], ["C", 0.3333, 0.5, 0.4991], ["C", 0.5, 0.8333, 0.4991], ["C", 0.5, 0.3333, 0.4991], ["C", 0.6667, 0.6667, 0.4991], ["C", 0.8333, 0.0, 0.4991], ["C", 0.6667, 0.1667, 0.4991], ["C", 0.8333, 0.5, 0.4991], ["C", 0.0, 0.8333, 0.4991], ["C", 0.0, 0.3333, 0.4991], ["Si", 0.1667, 0.6667, 0.4557], ["Si", 0.3333, 0.0, 0.4557], ["Si", 0.1667, 0.1667, 0.4557], ["Si", 0.3333, 0.5, 0.4557], ["Si", 0.5, 0.8333, 0.4557], ["Si", 0.5, 0.3333, 0.4557], ["Si", 0.6667, 0.6667, 0.4557], ["Si", 0.8333, 0.0, 0.4557], ["Si", 0.6667, 0.1667, 0.4557], ["Si", 0.8333, 0.5, 0.4557], ["Si", 0.0, 0.8333, 0.4557], ["Si", 0.0, 0.3333, 0.4557], ["C", 1.0, 0.5, 0.4414], ["C", 0.1667, 0.8333, 0.4414], ["C", 0.0, 0.0, 0.4414], ["C", 0.1667, 0.3333, 0.4414], ["C", 0.3333, 0.6667, 0.4414], ["C", 0.3333, 0.1667, 0.4414], ["C", 0.5, 0.5, 0.4414], ["C", 0.6667, 0.8333, 0.4414], ["C", 0.5, 1.0, 0.4414], ["C", 0.6667, 0.3333, 0.4414], ["C", 0.8333, 0.6667, 0.4414], ["C", 0.8333, 0.1667, 0.4414], ["Si", 1.0, 0.5, 0.3979], ["Si", 0.1667, 0.8333, 0.3979], ["Si", 0.0, 0.0, 0.3979], ["Si", 0.1667, 0.3333, 0.3979], ["Si", 0.3333, 0.6667, 0.3979], ["Si", 0.3333, 0.1667, 0.3979], ["Si", 0.5, 0.5, 0.3979], ["Si", 0.6667, 0.8333, 0.3979], ["Si", 0.5, 1.0, 0.3979], ["Si", 0.6667, 0.3333, 0.3979], ["Si", 0.8333, 0.6667, 0.3979], ["Si", 0.8333, 0.1667, 0.3979], ["C", 0.1667, 0.6667, 0.3835], ["C", 0.3333, 0.0, 0.3835], ["C", 0.1667, 0.1667, 0.3835], ["C", 0.3333, 0.5, 0.3835], ["C", 0.5, 0.8333, 0.3835], ["C", 0.5, 0.3333, 0.3835], ["C", 0.6667, 0.6667, 0.3835], ["C", 0.8333, 0.0, 0.3835], ["C", 0.6667, 0.1667, 0.3835], ["C", 0.8333, 0.5, 0.3835], ["C", 0.0, 0.8333, 0.3835], ["C", 0.0, 0.3333, 0.3835], ["H", 0.1667, 0.6667, 0.3589], ["H", 0.3333, 0.0, 0.3589], ["H", 0.1667, 0.1667, 0.3589], ["H", 0.3333, 0.5, 0.3589], ["H", 0.5, 0.8333, 0.3589], ["H", 0.5, 0.3333, 0.3589], ["H", 0.6667, 0.6667, 0.3589], ["H", 0.8333, 0.0, 0.3589], ["H", 0.6667, 0.1667, 0.3589], ["H", 0.8333, 0.5, 0.3589], ["H", 0.0, 0.8333, 0.3589], ["H", 0.0, 0.3333, 0.3589], ["Si", 0.9991, 0.5009, 0.9996], ["Si", 0.1722, 0.833, 0.9981], ["Si", 0.0014, 0.9992, 0.999], ["Si", 0.1708, 0.3322, 0.9996], ["Si", 0.3358, 0.6678, 0.9985], ["Si", 0.3326, 0.1625, 0.9994], ["Si", 0.5015, 0.502, 0.0082], ["Si", 0.6704, 0.8413, 0.9984], ["Si", 0.5036, 0.0007, 0.9998], ["Si", 0.6699, 0.3337, 0.9992], ["Si", 0.8361, 0.6661, 0.9988], ["Si", 0.8385, 0.1698, 0.0008], ["C", 0.1676, 0.6668, 0.0141], ["C", 0.3361, 0.9997, 0.0139], ["C", 0.1684, 0.1649, 0.0141], ["C", 0.3344, 0.5002, 0.015], ["C", 0.5029, 0.8347, 0.014], ["C", 0.5007, 0.3324, 0.0135], ["C", 0.6702, 0.671, 0.013], ["C", 0.8367, 0.0015, 0.0147], ["C", 0.6686, 0.1681, 0.0144], ["C", 0.8326, 0.5002, 0.0144], ["C", 0.003, 0.832, 0.013], ["C", 0.0055, 0.3368, 0.0139], ["Si", 0.1666, 0.6672, 0.0573], ["Si", 0.3331, 0.9992, 0.0575], ["Si", 0.1663, 0.1657, 0.0575], ["Si", 0.3327, 0.5002, 0.0586], ["Si", 0.5006, 0.8341, 0.0573], ["Si", 0.4998, 0.3323, 0.0583], ["Si", 0.6681, 0.6686, 0.0581], ["Si", 0.8339, 0.0004, 0.0576], ["Si", 0.6671, 0.1668, 0.0577], ["Si", 0.8338, 0.5003, 0.0577], ["Si", 0.001, 0.8328, 0.057], ["Si", 0.0011, 0.3341, 0.0575], ["C", 0.1667, 0.5, 0.0721], ["C", 0.3333, 0.8333, 0.0721], ["C", 0.1667, 1.0, 0.0721], ["C", 0.3333, 0.3333, 0.0721], ["C", 0.5, 0.6667, 0.0721], ["C", 0.5, 0.1667, 0.0721], ["C", 0.6667, 0.5, 0.0721], ["C", 0.8333, 0.8333, 0.0721], ["C", 0.6667, 1.0, 0.0721], ["C", 0.8333, 0.3333, 0.0721], ["C", 0.0, 0.6667, 0.0721], ["C", 0.0, 0.1667, 0.0721], ["Si", 0.1667, 0.5, 0.1156], ["Si", 0.3333, 0.8333, 0.1156], ["Si", 0.1667, 1.0, 0.1156], ["Si", 0.3333, 0.3333, 0.1156], ["Si", 0.5, 0.6667, 0.1156], ["Si", 0.5, 0.1667, 0.1156], ["Si", 0.6667, 0.5, 0.1156], ["Si", 0.8333, 0.8333, 0.1156], ["Si", 0.6667, 1.0, 0.1156], ["Si", 0.8333, 0.3333, 0.1156], ["Si", 0.0, 0.6667, 0.1156], ["Si", 0.0, 0.1667, 0.1156], ["C", 0.1667, 0.6667, 0.1301], ["C", 0.3333, 0.0, 0.1301], ["C", 0.1667, 0.1667, 0.1301], ["C", 0.3333, 0.5, 0.1301], ["C", 0.5, 0.8333, 0.1301], ["C", 0.5, 0.3333, 0.1301], ["C", 0.6667, 0.6667, 0.1301], ["C", 0.8333, 0.0, 0.1301], ["C", 0.6667, 0.1667, 0.1301], ["C", 0.8333, 0.5, 0.1301], ["C", 0.0, 0.8333, 0.1301], ["C", 0.0, 0.3333, 0.1301], ["Si", 0.1667, 0.6667, 0.1734], ["Si", 0.3333, 0.0, 0.1734], ["Si", 0.1667, 0.1667, 0.1734], ["Si", 0.3333, 0.5, 0.1734], ["Si", 0.5, 0.8333, 0.1734], ["Si", 0.5, 0.3333, 0.1734], ["Si", 0.6667, 0.6667, 0.1734], ["Si", 0.8333, 0.0, 0.1734], ["Si", 0.6667, 0.1667, 0.1734], ["Si", 0.8333, 0.5, 0.1734], ["Si", 0.0, 0.8333, 0.1734], ["Si", 0.0, 0.3333, 0.1734], ["C", 1.0, 0.5, 0.1877], ["C", 0.1667, 0.8333, 0.1877], ["C", 0.0, 0.0, 0.1877], ["C", 0.1667, 0.3333, 0.1877], ["C", 0.3333, 0.6667, 0.1877], ["C", 0.3333, 0.1667, 0.1877], ["C", 0.5, 0.5, 0.1877], ["C", 0.6667, 0.8333, 0.1877], ["C", 0.5, 1.0, 0.1877], ["C", 0.6667, 0.3333, 0.1877], ["C", 0.8333, 0.6667, 0.1877], ["C", 0.8333, 0.1667, 0.1877], ["Si", 1.0, 0.5, 0.2312], ["Si", 0.1667, 0.8333, 0.2312], ["Si", 0.0, 0.0, 0.2312], ["Si", 0.1667, 0.3333, 0.2312], ["Si", 0.3333, 0.6667, 0.2312], ["Si", 0.3333, 0.1667, 0.2312], ["Si", 0.5, 0.5, 0.2312], ["Si", 0.6667, 0.8333, 0.2312], ["Si", 0.5, 1.0, 0.2312], ["Si", 0.6667, 0.3333, 0.2312], ["Si", 0.8333, 0.6667, 0.2312], ["Si", 0.8333, 0.1667, 0.2312], ["C", 0.1667, 0.6667, 0.2457], ["C", 0.3333, 0.0, 0.2457], ["C", 0.1667, 0.1667, 0.2457], ["C", 0.3333, 0.5, 0.2457], ["C", 0.5, 0.8333, 0.2457], ["C", 0.5, 0.3333, 0.2457], ["C", 0.6667, 0.6667, 0.2457], ["C", 0.8333, 0.0, 0.2457], ["C", 0.6667, 0.1667, 0.2457], ["C", 0.8333, 0.5, 0.2457], ["C", 0.0, 0.8333, 0.2457], ["C", 0.0, 0.3333, 0.2457], ["H", 0.1667, 0.6667, 0.2703], ["H", 0.3333, 0.0, 0.2703], ["H", 0.1667, 0.1667, 0.2703], ["H", 0.3333, 0.5, 0.2703], ["H", 0.5, 0.8333, 0.2703], ["H", 0.5, 0.3333, 0.2703], ["H", 0.6667, 0.6667, 0.2703], ["H", 0.8333, 0.0, 0.2703], ["H", 0.6667, 0.1667, 0.2703], ["H", 0.8333, 0.5, 0.2703], ["H", 0.0, 0.8333, 0.2703], ["H", 0.0, 0.3333, 0.2703], ["O", 0.2987, 0.8799, 0.7195], ["Zr", 0.5496, 0.4998, 0.8733], ["Zr", 0.6851, 0.2048, 0.8692], ["O", 0.6683, 0.3396, 0.9619], ["Zr", 0.0379, 0.3142, 0.8772], ["O", 0.6797, 0.8694, 0.6676], ["O", 0.9027, 0.9586, 0.7774], ["O", 0.3199, 0.051, 0.84], ["N", 0.8247, 0.9134, 0.8344], ["Zr", 0.861, 0.8502, 0.9291], ["N", 0.7368, 0.0916, 0.7753], ["O", 0.4529, 0.4432, 0.9142], ["O", 0.6687, 0.1965, 0.7169], ["O", 0.0736, 0.1786, 0.8422], ["Zr", 0.1686, 0.6315, 0.9358], ["Zr", 0.3563, 0.9839, 0.9277], ["O", 0.3778, 0.3314, 0.8522], ["Zr", 0.6408, 0.5177, 0.699], ["O", 0.6232, 0.7619, 0.7923], ["O", 0.2986, 0.5013, 0.7814], ["N", 0.0067, 0.8504, 0.7221], ["Ti", 0.2241, 0.8836, 0.8153], ["O", 0.828, 0.0057, 0.7158], ["Zr", 0.1095, 0.0327, 0.7608], ["O", 0.7985, 0.6289, 0.7826], ["O", 0.5476, 0.9365, 0.7253], ["O", 0.6867, 0.8617, 0.9611], ["O", 0.8386, 0.2433, 0.902], ["O", 0.5192, 0.0099, 0.6658], ["Ti", 0.8849, 0.8105, 0.8077], ["O", 0.0474, 0.8621, 0.8383], ["Zr", 0.1499, 0.0572, 0.8692], ["O", 0.0058, 0.0012, 0.6679], ["O", 0.3272, 0.1058, 0.7359], ["O", 0.2028, 0.4424, 0.723], ["O", 0.5772, 0.2346, 0.7684], ["Ti", 0.8042, 0.4915, 0.8145], ["O", 0.2887, 0.7973, 0.9025], ["O", 0.553, 0.0619, 0.9032], ["O", 0.2409, 0.1652, 0.794], ["O", 0.1755, 0.5012, 0.9008], ["Zr", 0.4528, 0.2108, 0.8065], ["Ti", 0.8621, 0.8514, 0.6978], ["N", 0.0182, 0.8906, 0.8971], ["Zr", 0.7852, 0.486, 0.9289], ["O", 0.9978, 0.9899, 0.9618], ["Zr", 0.7032, 0.0467, 0.9322], ["Zr", 0.3038, 0.6563, 0.8673], ["O", 0.137, 0.624, 0.7474], ["O", 0.4669, 0.6969, 0.7417], ["O", 0.9532, 0.5637, 0.8383], ["O", 0.3088, 0.114, 0.9032], ["Zr", 0.2834, 0.2713, 0.9298], ["O", 0.3357, 0.6771, 0.6694], ["Zr", 0.5111, 0.5591, 0.7666], ["Ti", 0.4493, 0.0432, 0.7452], ["N", 0.3262, 0.6541, 0.9608], ["Zr", 0.2501, 0.3498, 0.8158], ["O", 0.8202, 0.6921, 0.6683], ["Ti", 0.7615, 0.2585, 0.7575], ["Ti", 0.8298, 0.3655, 0.6932], ["O", 0.8816, 0.4356, 0.7796], ["Zr", 0.9259, 0.6977, 0.8727], ["Zr", 0.206, 0.9965, 0.6958], ["O", 0.9696, 0.5868, 0.9048], ["O", 0.1588, 0.3282, 0.665], ["O", 0.1661, 0.84, 0.6655], ["O", 0.5107, 0.0055, 0.9616], ["N", 0.501, 0.6719, 0.8614], ["O", 0.7795, 0.9532, 0.9061], ["O", 0.9355, 0.3243, 0.7289], ["N", 0.0754, 0.8396, 0.7829], ["O", 0.2668, 0.7584, 0.8326], ["Zr", 0.3214, 0.7035, 0.7145], ["O", 0.1186, 0.203, 0.8994], ["O", 0.6788, 0.3656, 0.6679], ["O", 0.7489, 0.6192, 0.8403], ["O", 0.7109, 0.7177, 0.7238], ["O", 0.7511, 0.6433, 0.9035], ["O", 0.1923, 0.329, 0.9629], ["O", 0.509, 0.4361, 0.7331], ["O", 0.8248, 0.6627, 0.9608], ["Zr", 0.9697, 0.6715, 0.7508], ["N", 0.8373, 0.1918, 0.6704], ["O", 0.0508, 0.2754, 0.786], ["O", 0.1255, 0.1376, 0.7207], ["O", 0.6493, 0.311, 0.8302], ["O", 0.4746, 0.413, 0.7994], ["O", 0.8212, 0.5062, 0.7187], ["O", 0.3794, 0.989, 0.7854], ["O", 0.1906, 0.8363, 0.9599], ["O", 0.6381, 0.0096, 0.8394], ["O", 0.9806, 0.5055, 0.9621], ["Ti", 0.12, 0.4422, 0.7582], ["O", 0.9823, 0.4888, 0.6678], ["Zr", 0.8752, 0.1165, 0.8139], ["Zr", 0.6856, 0.8982, 0.7528], ["Zr", 0.0349, 0.2344, 0.7002], ["O", 0.8766, 0.2631, 0.8442], ["O", 0.6661, 0.3744, 0.89], ["O", 0.3381, 0.1554, 0.9616], ["O", 0.3272, 0.1566, 0.6662], ["Ti", 0.6276, 0.8324, 0.835], ["Ti", 0.6687, 0.0268, 0.6894], ["O", 0.8387, 0.1742, 0.9638], ["O", 0.5078, 0.5078, 0.6664], ["O", 0.1864, 0.4617, 0.8446]]}, "structure_after_r2scan": {"lattice_angstrom": [[9.228, 5.328, 0.0], [-9.228, 5.328, 0.0], [0.0, 0.0, 43.557]], "sites_fractional": [["Si", 0.9974, 0.5002, 0.6296], ["Si", 0.1659, 0.834, 0.6287], ["Si", 0.0006, 0.0022, 0.6292], ["Si", 0.1649, 0.3334, 0.6285], ["Si", 0.3317, 0.6677, 0.6309], ["Si", 0.3327, 0.1669, 0.629], ["Si", 0.4987, 0.502, 0.6293], ["Si", 0.6656, 0.8383, 0.6293], ["Si", 0.4995, 0.0017, 0.628], ["Si", 0.6653, 0.3378, 0.6293], ["Si", 0.8312, 0.6726, 0.6298], ["Si", 0.8339, 0.172, 0.6298], ["C", 0.165, 0.6661, 0.6157], ["C", 0.3332, 0.0007, 0.6143], ["C", 0.1665, 0.1674, 0.6146], ["C", 0.3322, 0.5018, 0.6156], ["C", 0.4977, 0.8335, 0.6149], ["C", 0.4989, 0.335, 0.6151], ["C", 0.6651, 0.6706, 0.6151], ["C", 0.8342, 0.004, 0.6153], ["C", 0.6667, 0.1711, 0.615], ["C", 0.8325, 0.5048, 0.6156], ["C", 0.9988, 0.835, 0.6149], ["C", 0.9993, 0.336, 0.6146], ["Si", 0.1663, 0.6661, 0.5719], ["Si", 0.3334, 0.0, 0.5713], ["Si", 0.1665, 0.1664, 0.5714], ["Si", 0.3332, 0.5005, 0.5718], ["Si", 0.4992, 0.8327, 0.5716], ["Si", 0.4998, 0.3333, 0.5716], ["Si", 0.6664, 0.6675, 0.5716], ["Si", 0.8337, 0.0009, 0.5717], ["Si", 0.6669, 0.1677, 0.5715], ["Si", 0.8333, 0.5011, 0.5718], ["Si", 0.9994, 0.8334, 0.5715], ["Si", 0.9995, 0.3335, 0.5714], ["C", 0.1667, 0.5, 0.557], ["C", 0.3333, 0.8333, 0.557], ["C", 0.1667, 1.0, 0.557], ["C", 0.3333, 0.3333, 0.557], ["C", 0.5, 0.6667, 0.557], ["C", 0.5, 0.1667, 0.557], ["C", 0.6667, 0.5, 0.557], ["C", 0.8333, 0.8333, 0.557], ["C", 0.6667, 1.0, 0.557], ["C", 0.8333, 0.3333, 0.557], ["C", 0.0, 0.6667, 0.557], ["C", 0.0, 0.1667, 0.557], ["Si", 0.1667, 0.5, 0.5135], ["Si", 0.3333, 0.8333, 0.5135], ["Si", 0.1667, 1.0, 0.5135], ["Si", 0.3333, 0.3333, 0.5135], ["Si", 0.5, 0.6667, 0.5135], ["Si", 0.5, 0.1667, 0.5135], ["Si", 0.6667, 0.5, 0.5135], ["Si", 0.8333, 0.8333, 0.5135], ["Si", 0.6667, 1.0, 0.5135], ["Si", 0.8333, 0.3333, 0.5135], ["Si", 0.0, 0.6667, 0.5135], ["Si", 0.0, 0.1667, 0.5135], ["C", 0.1667, 0.6667, 0.4991], ["C", 0.3333, 0.0, 0.4991], ["C", 0.1667, 0.1667, 0.4991], ["C", 0.3333, 0.5, 0.4991], ["C", 0.5, 0.8333, 0.4991], ["C", 0.5, 0.3333, 0.4991], ["C", 0.6667, 0.6667, 0.4991], ["C", 0.8333, 0.0, 0.4991], ["C", 0.6667, 0.1667, 0.4991], ["C", 0.8333, 0.5, 0.4991], ["C", 0.0, 0.8333, 0.4991], ["C", 0.0, 0.3333, 0.4991], ["Si", 0.1667, 0.6667, 0.4557], ["Si", 0.3333, 0.0, 0.4557], ["Si", 0.1667, 0.1667, 0.4557], ["Si", 0.3333, 0.5, 0.4557], ["Si", 0.5, 0.8333, 0.4557], ["Si", 0.5, 0.3333, 0.4557], ["Si", 0.6667, 0.6667, 0.4557], ["Si", 0.8333, 0.0, 0.4557], ["Si", 0.6667, 0.1667, 0.4557], ["Si", 0.8333, 0.5, 0.4557], ["Si", 0.0, 0.8333, 0.4557], ["Si", 0.0, 0.3333, 0.4557], ["C", 1.0, 0.5, 0.4414], ["C", 0.1667, 0.8333, 0.4414], ["C", 0.0, 0.0, 0.4414], ["C", 0.1667, 0.3333, 0.4414], ["C", 0.3333, 0.6667, 0.4414], ["C", 0.3333, 0.1667, 0.4414], ["C", 0.5, 0.5, 0.4414], ["C", 0.6667, 0.8333, 0.4414], ["C", 0.5, 1.0, 0.4414], ["C", 0.6667, 0.3333, 0.4414], ["C", 0.8333, 0.6667, 0.4414], ["C", 0.8333, 0.1667, 0.4414], ["Si", 1.0, 0.5, 0.3979], ["Si", 0.1667, 0.8333, 0.3979], ["Si", 0.0, 0.0, 0.3979], ["Si", 0.1667, 0.3333, 0.3979], ["Si", 0.3333, 0.6667, 0.3979], ["Si", 0.3333, 0.1667, 0.3979], ["Si", 0.5, 0.5, 0.3979], ["Si", 0.6667, 0.8333, 0.3979], ["Si", 0.5, 1.0, 0.3979], ["Si", 0.6667, 0.3333, 0.3979], ["Si", 0.8333, 0.6667, 0.3979], ["Si", 0.8333, 0.1667, 0.3979], ["C", 0.1667, 0.6667, 0.3835], ["C", 0.3333, 0.0, 0.3835], ["C", 0.1667, 0.1667, 0.3835], ["C", 0.3333, 0.5, 0.3835], ["C", 0.5, 0.8333, 0.3835], ["C", 0.5, 0.3333, 0.3835], ["C", 0.6667, 0.6667, 0.3835], ["C", 0.8333, 0.0, 0.3835], ["C", 0.6667, 0.1667, 0.3835], ["C", 0.8333, 0.5, 0.3835], ["C", 0.0, 0.8333, 0.3835], ["C", 0.0, 0.3333, 0.3835], ["H", 0.1667, 0.6667, 0.3589], ["H", 0.3333, 0.0, 0.3589], ["H", 0.1667, 0.1667, 0.3589], ["H", 0.3333, 0.5, 0.3589], ["H", 0.5, 0.8333, 0.3589], ["H", 0.5, 0.3333, 0.3589], ["H", 0.6667, 0.6667, 0.3589], ["H", 0.8333, 0.0, 0.3589], ["H", 0.6667, 0.1667, 0.3589], ["H", 0.8333, 0.5, 0.3589], ["H", 0.0, 0.8333, 0.3589], ["H", 0.0, 0.3333, 0.3589], ["Si", 0.997, 0.4973, 0.9999], ["Si", 0.1702, 0.8291, 0.998], ["Si", 0.9998, 0.996, 0.9986], ["Si", 0.1698, 0.3289, 0.9993], ["Si", 0.3342, 0.6638, 0.9984], ["Si", 0.3313, 0.159, 0.9997], ["Si", 0.4995, 0.4989, 0.0075], ["Si", 0.6688, 0.8373, 0.9987], ["Si", 0.5022, 0.9977, 0.9997], ["Si", 0.6679, 0.3308, 0.9997], ["Si", 0.8344, 0.6626, 0.9989], ["Si", 0.8362, 0.1662, 0.0005], ["C", 0.1661, 0.6636, 0.014], ["C", 0.3346, 0.9962, 0.0139], ["C", 0.1666, 0.1618, 0.0141], ["C", 0.3329, 0.4973, 0.015], ["C", 0.5013, 0.8316, 0.0139], ["C", 0.499, 0.3299, 0.0137], ["C", 0.6686, 0.6676, 0.0131], ["C", 0.8357, 0.999, 0.0145], ["C", 0.6673, 0.1653, 0.0144], ["C", 0.8315, 0.4975, 0.0147], ["C", 0.0016, 0.8296, 0.0128], ["C", 0.0038, 0.3334, 0.0136], ["Si", 0.1664, 0.6666, 0.0572], ["Si", 0.3328, 0.9984, 0.0574], ["Si", 0.1658, 0.165, 0.0574], ["Si", 0.3325, 0.4996, 0.0585], ["Si", 0.5002, 0.8335, 0.0572], ["Si", 0.4994, 0.3321, 0.0583], ["Si", 0.6675, 0.6678, 0.0581], ["Si", 0.8337, 0.0, 0.0575], ["Si", 0.6669, 0.1663, 0.0576], ["Si", 0.8336, 0.4999, 0.0577], ["Si", 0.0008, 0.8323, 0.0568], ["Si", 0.0009, 0.3333, 0.0573], ["C", 0.1667, 0.5, 0.0721], ["C", 0.3333, 0.8333, 0.0721], ["C", 0.1667, 1.0, 0.0721], ["C", 0.3333, 0.3333, 0.0721], ["C", 0.5, 0.6667, 0.0721], ["C", 0.5, 0.1667, 0.0721], ["C", 0.6667, 0.5, 0.0721], ["C", 0.8333, 0.8333, 0.0721], ["C", 0.6667, 1.0, 0.0721], ["C", 0.8333, 0.3333, 0.0721], ["C", 0.0, 0.6667, 0.0721], ["C", 0.0, 0.1667, 0.0721], ["Si", 0.1667, 0.5, 0.1156], ["Si", 0.3333, 0.8333, 0.1156], ["Si", 0.1667, 1.0, 0.1156], ["Si", 0.3333, 0.3333, 0.1156], ["Si", 0.5, 0.6667, 0.1156], ["Si", 0.5, 0.1667, 0.1156], ["Si", 0.6667, 0.5, 0.1156], ["Si", 0.8333, 0.8333, 0.1156], ["Si", 0.6667, 1.0, 0.1156], ["Si", 0.8333, 0.3333, 0.1156], ["Si", 0.0, 0.6667, 0.1156], ["Si", 0.0, 0.1667, 0.1156], ["C", 0.1667, 0.6667, 0.1301], ["C", 0.3333, 0.0, 0.1301], ["C", 0.1667, 0.1667, 0.1301], ["C", 0.3333, 0.5, 0.1301], ["C", 0.5, 0.8333, 0.1301], ["C", 0.5, 0.3333, 0.1301], ["C", 0.6667, 0.6667, 0.1301], ["C", 0.8333, 0.0, 0.1301], ["C", 0.6667, 0.1667, 0.1301], ["C", 0.8333, 0.5, 0.1301], ["C", 0.0, 0.8333, 0.1301], ["C", 0.0, 0.3333, 0.1301], ["Si", 0.1667, 0.6667, 0.1734], ["Si", 0.3333, 0.0, 0.1734], ["Si", 0.1667, 0.1667, 0.1734], ["Si", 0.3333, 0.5, 0.1734], ["Si", 0.5, 0.8333, 0.1734], ["Si", 0.5, 0.3333, 0.1734], ["Si", 0.6667, 0.6667, 0.1734], ["Si", 0.8333, 0.0, 0.1734], ["Si", 0.6667, 0.1667, 0.1734], ["Si", 0.8333, 0.5, 0.1734], ["Si", 0.0, 0.8333, 0.1734], ["Si", 0.0, 0.3333, 0.1734], ["C", 1.0, 0.5, 0.1877], ["C", 0.1667, 0.8333, 0.1877], ["C", 0.0, 0.0, 0.1877], ["C", 0.1667, 0.3333, 0.1877], ["C", 0.3333, 0.6667, 0.1877], ["C", 0.3333, 0.1667, 0.1877], ["C", 0.5, 0.5, 0.1877], ["C", 0.6667, 0.8333, 0.1877], ["C", 0.5, 1.0, 0.1877], ["C", 0.6667, 0.3333, 0.1877], ["C", 0.8333, 0.6667, 0.1877], ["C", 0.8333, 0.1667, 0.1877], ["Si", 1.0, 0.5, 0.2312], ["Si", 0.1667, 0.8333, 0.2312], ["Si", 0.0, 0.0, 0.2312], ["Si", 0.1667, 0.3333, 0.2312], ["Si", 0.3333, 0.6667, 0.2312], ["Si", 0.3333, 0.1667, 0.2312], ["Si", 0.5, 0.5, 0.2312], ["Si", 0.6667, 0.8333, 0.2312], ["Si", 0.5, 1.0, 0.2312], ["Si", 0.6667, 0.3333, 0.2312], ["Si", 0.8333, 0.6667, 0.2312], ["Si", 0.8333, 0.1667, 0.2312], ["C", 0.1667, 0.6667, 0.2457], ["C", 0.3333, 0.0, 0.2457], ["C", 0.1667, 0.1667, 0.2457], ["C", 0.3333, 0.5, 0.2457], ["C", 0.5, 0.8333, 0.2457], ["C", 0.5, 0.3333, 0.2457], ["C", 0.6667, 0.6667, 0.2457], ["C", 0.8333, 0.0, 0.2457], ["C", 0.6667, 0.1667, 0.2457], ["C", 0.8333, 0.5, 0.2457], ["C", 0.0, 0.8333, 0.2457], ["C", 0.0, 0.3333, 0.2457], ["H", 0.1667, 0.6667, 0.2703], ["H", 0.3333, 0.0, 0.2703], ["H", 0.1667, 0.1667, 0.2703], ["H", 0.3333, 0.5, 0.2703], ["H", 0.5, 0.8333, 0.2703], ["H", 0.5, 0.3333, 0.2703], ["H", 0.6667, 0.6667, 0.2703], ["H", 0.8333, 0.0, 0.2703], ["H", 0.6667, 0.1667, 0.2703], ["H", 0.8333, 0.5, 0.2703], ["H", 0.0, 0.8333, 0.2703], ["H", 0.0, 0.3333, 0.2703], ["O", 0.3065, 0.8853, 0.7186], ["Zr", 0.5463, 0.4735, 0.8726], ["Zr", 0.6802, 0.1869, 0.87], ["O", 0.6645, 0.3358, 0.9625], ["Zr", 0.0303, 0.2902, 0.8776], ["O", 0.6731, 0.8618, 0.6671], ["O", 0.8979, 0.9297, 0.7773], ["O", 0.3267, 0.0305, 0.8409], ["N", 0.8185, 0.8772, 0.8333], ["Zr", 0.8625, 0.8395, 0.9289], ["N", 0.7365, 0.069, 0.7741], ["O", 0.4501, 0.4235, 0.9135], ["O", 0.6553, 0.1754, 0.7185], ["O", 0.0627, 0.1513, 0.8427], ["Zr", 0.1645, 0.6131, 0.9352], ["Zr", 0.3518, 0.9648, 0.9273], ["O", 0.3728, 0.3021, 0.8515], ["Zr", 0.6404, 0.5091, 0.6988], ["O", 0.6073, 0.733, 0.7902], ["O", 0.2805, 0.486, 0.7834], ["N", 0.0088, 0.8355, 0.7216], ["Ti", 0.2313, 0.8678, 0.8146], ["O", 0.8268, 0.9925, 0.7153], ["Zr", 0.1062, 0.0173, 0.761], ["O", 0.8146, 0.6083, 0.7839], ["O", 0.5424, 0.9141, 0.7247], ["O", 0.6844, 0.8533, 0.9613], ["O", 0.8342, 0.2262, 0.9022], ["O", 0.5157, 0.0032, 0.6657], ["Ti", 0.895, 0.7872, 0.8068], ["O", 0.0531, 0.8417, 0.8381], ["Zr", 0.154, 0.0407, 0.8687], ["O", 0.0023, 0.9986, 0.6678], ["O", 0.3312, 0.1029, 0.7379], ["O", 0.1886, 0.3902, 0.727], ["O", 0.5851, 0.2261, 0.7703], ["Ti", 0.8111, 0.4668, 0.815], ["O", 0.2835, 0.7779, 0.902], ["O", 0.549, 0.0385, 0.9026], ["O", 0.2301, 0.1337, 0.7965], ["O", 0.1689, 0.4802, 0.901], ["Zr", 0.4486, 0.1935, 0.8076], ["Ti", 0.8681, 0.8424, 0.6976], ["N", 0.0184, 0.8745, 0.8967], ["Zr", 0.7836, 0.4763, 0.9295], ["O", 0.9962, 0.9856, 0.9613], ["Zr", 0.7005, 0.0315, 0.9328], ["Zr", 0.2986, 0.6324, 0.8666], ["O", 0.1371, 0.6055, 0.7426], ["O", 0.4534, 0.671, 0.7388], ["O", 0.9576, 0.5431, 0.8394], ["O", 0.3079, 0.0979, 0.9038], ["Zr", 0.2791, 0.2567, 0.9304], ["O", 0.3306, 0.67, 0.6686], ["Zr", 0.4823, 0.5341, 0.7658], ["Ti", 0.4596, 0.046, 0.7447], ["N", 0.3251, 0.6475, 0.9607], ["Zr", 0.2373, 0.323, 0.8155], ["O", 0.8208, 0.685, 0.6681], ["Ti", 0.762, 0.2382, 0.7577], ["Ti", 0.8283, 0.3539, 0.6924], ["O", 0.895, 0.4124, 0.78], ["Zr", 0.9237, 0.6801, 0.8724], ["Zr", 0.2135, 0.997, 0.6959], ["O", 0.9669, 0.5715, 0.9048], ["O", 0.1514, 0.3206, 0.6656], ["O", 0.1665, 0.8383, 0.6657], ["O", 0.5083, 0.9986, 0.9615], ["N", 0.494, 0.642, 0.8603], ["O", 0.7809, 0.9417, 0.9062], ["O", 0.9268, 0.3064, 0.7272], ["N", 0.0821, 0.8248, 0.782], ["O", 0.2731, 0.7394, 0.8312], ["Zr", 0.3238, 0.7086, 0.7129], ["O", 0.1177, 0.1844, 0.8992], ["O", 0.6753, 0.3544, 0.668], ["O", 0.7457, 0.5867, 0.8406], ["O", 0.713, 0.7101, 0.7231], ["O", 0.7501, 0.6293, 0.9032], ["O", 0.1923, 0.325, 0.9625], ["O", 0.5101, 0.4252, 0.733], ["O", 0.8237, 0.6562, 0.9609], ["Zr", 0.9759, 0.6562, 0.749], ["N", 0.8302, 0.1814, 0.6702], ["O", 0.0457, 0.2435, 0.7854], ["O", 0.1217, 0.1149, 0.7201], ["O", 0.6467, 0.2905, 0.8309], ["O", 0.4536, 0.3861, 0.798], ["O", 0.8176, 0.4918, 0.7191], ["O", 0.3855, 0.9794, 0.7853], ["O", 0.1877, 0.827, 0.9597], ["O", 0.6393, 0.9791, 0.8375], ["O", 0.9784, 0.4993, 0.9623], ["Ti", 0.1066, 0.4148, 0.7589], ["O", 0.9768, 0.4815, 0.6676], ["Zr", 0.864, 0.084, 0.8148], ["Zr", 0.6807, 0.873, 0.7512], ["Zr", 0.028, 0.2122, 0.6997], ["O", 0.8681, 0.2364, 0.8443], ["O", 0.6651, 0.3564, 0.8908], ["O", 0.3363, 0.1492, 0.9622], ["O", 0.3288, 0.1553, 0.6663], ["Ti", 0.6207, 0.7998, 0.8332], ["Ti", 0.6621, 0.0136, 0.689], ["O", 0.8341, 0.1674, 0.9635], ["O", 0.5083, 0.5029, 0.6666], ["O", 0.1788, 0.4355, 0.8452]]}, "definitions": "The barrier for holes is the channel's valence edge less the insulator's, and that for electrons is the insulator's conduction edge less the channel's. By our own rule, the glass's valence edge passes over one filled level for every 20 anions, which in oxides usually puts it 0.2 to 0.7 eV under the highest, and with nitrogen can put it further. Its conduction edge passes over up to as many empty levels that are spread over fewer than ten atoms.", "run_times": ["r²SCAN and HSE06 on the channel's crystal (8 atoms): 8 s on 16 vCPUs (Intel Xeon).", "melt, quench and vibrations of the glass with PET-MAD, 6 runs (99 atoms): 1,753 to 3,005 s each on 4 vCPUs (AMD EPYC).", "r²SCAN relaxation of the glass in the DFT code, 6 runs (99 atoms): 328 to 1,678 s each on 16 vCPUs (Intel Xeon).", "levels of the glass in the DFT code, once with HSE06 and twice with dielectric-dependent PBE0, 6 runs (99 atoms): 212 to 726 s each on 16 vCPUs (AMD EPYC, Intel Xeon).", "melt and quench of the insulator on the channel with PET-MAD, 10 runs (275 atoms): 1,166 to 2,054 s each on 16 vCPUs (AMD EPYC, Intel Xeon).", "r²SCAN relaxation of the stack in the DFT code, 10 runs (371 atoms): 227 to 469 s each on 16 vCPUs (AMD EPYC, Intel Xeon)."]}